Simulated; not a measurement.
{"formula": "CaNbRh", "space_group": "P4/nmm", "property": "Bader charges", "method": {"name": "r²SCAN+rVV10, with Bader's analysis of the density", "program": "our DFT code", "known_error": "In our tests on over 100 crystals, our DFT code's and VASP's mean charges of an element differed by 0.01 e in the median, and by about 0.3 e at most, in perchlorates, where our DFT code's match a calculation with all the electrons."}, "notes": ["A Bader charge is not an oxidation state: in a salt it's usually smaller, and in an alloy it also counts how the atoms share the space.", "Our own script averages the atoms' charges, and gives any maximum of the density on a bond between two like atoms of a non-metal or metalloid to those atoms.", "Electrons between the atoms, as in an electride, count as an atom's unless the density has a maximum there."], "values": {"mean_charges_e": {"Ca": 1.13, "Nb": 0.74, "Rh": -1.8}, "mean_basin_volumes_Å3": {"Ca": 17.6, "Nb": 15.5, "Rh": 29.2}, "electrons_outside_the_atoms_per_formula_unit": 0.07}, "structure": {"origin_choice": 2, "cell": {"a": 3.21, "c": 12.331}, "sites": [["Ca", "2c", 0.25, 0.25, 0.1438], ["Nb", "2c", 0.25, 0.25, 0.4249], ["Rh", "2c", 0.25, 0.25, 0.6889]], "relaxed_in": "r²SCAN+rVV10", "starting_structure": "a calculated one from the Open Quantum Materials Database"}, "ground_state": {"method": "r²SCAN+rVV10", "program": "our DFT code", "energy_above_hull_meV_per_atom": 44, "magnetic_order": "none"}, "notes_on_the_results": {"notes": ["The density has maxima away from the nuclei, whose 0.07 electrons per formula unit belong to no atom.", "The basins leave out 2% of the cell, where the density is under 0.001 electrons per bohr³ or belongs to no atom."]}, "run_times": {"this_property": ["Our DFT code, r²SCAN+rVV10 single point with Bader charges (6 atoms, 676 k-points): 33 s on 4 vCPUs (Intel Xeon)."]}}